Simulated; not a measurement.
{"formula": "Y3ScO6", "space_group": "Ia-3", "property": "point defect", "of": {"defect": "Sc vacancy"}, "method": {"name": "HSE06 supercell at one k-point, with the atoms held where r²SCAN left them after a search in PBEsol, and corrected for its size", "program": "VASP 6.6.1, with our DFT code for the band gap and the permittivities, and pydefect 0.10.1 for the correction", "known_error": "This sort of defect wasn't checked systematically, but donors' levels deeper than 0.1 eV were 0.3 eV from measured ones on average, and anion vacancies' 0.5 eV; it binds localised holes less deeply than our study in r²SCAN, by up to 2 eV in the widest gaps."}, "notes": ["The remaining notes are on the crystal's structure and ground state.", "The gap in r²SCAN is typically 20 to 30% too narrow, by our tests."], "caution": "Some of these results are doubtful; see the notes after them.", "structure": {"cell": {"a": 10.421}, "sites": [["Y", "24d", 0.2856, 0, 0.25], ["Sc", "8a", 0, 0, 0], ["O", "48e", 0.0921, 0.1357, 0.6277]], "relaxed_in": "r²SCAN", "starting_structure": "an ordered model of a disordered alloy, made by putting other elements into a structure from the Materials Project or the Crystallography Open Database and relaxing it with the learned potential PET-OMat"}, "values": {"stable_charges": null, "transition_levels": null}, "ground_state": {"method": "r²SCAN", "program": "our DFT code", "energy_above_hull_meV_per_atom": 29, "magnetic_order": "none"}, "notes_on_the_results": {"notes": ["Charges from +3 to −3 were calculated, in a supercell of 80 atoms whose images lie 10.4 Å apart. There, at one mean-value k-point, away from Γ, VASP relaxed 53 defect structures with PBEsol, and then, with r²SCAN, the best at each charge that the defect held. A relaxation stops, often at its first step in the second functional, once it is predicted to gain under 4 meV more in the first or 8 meV in the second, and that gain is counted. One that runs out of steps may have up to 50 meV left. The size correction (after Kumagai and Oba) uses a static permittivity of 14.5.", "VASP then ran HSE06 on eight of the defect's structures and on the perfect cell, with the atoms held. Those are the states that were stable in r²SCAN or might become so, and the hybrid hasn't tested any other charge. The valence-band top is the perfect cell's highest level, moved by r²SCAN's step from its k-point to the true top, and the gap of 5.4 eV is HSE06's by our DFT code.", "Its levels in HSE06 aren't settled, since not every run finished soundly.", "Counting from the valence-band top, the study from r²SCAN's energies, in the same gap, has (+3/+1) at 0.31 eV; (+1/0) at 1.00 eV; (0/−2) unsettled at 1.13 eV; (−2/−3) at 1.73 eV. That study's energy at a charge of −2 isn't plain r²SCAN's, whose self-interaction tends to spread a carrier. The trapped hole's energy is taken from its orbital, as calculated in the same structure without that carrier. Not all of that study's levels are settled.", "These further numbers aren't settled. By HSE06's own states, at +3, +2, +1, 0, −1, −2 and −3, (+3/+1) lies 0.29 eV above the valence-band top, (+1/0) lies 1.14 eV above the valence-band top, (0/−2) lies 1.35 eV above the valence-band top and (−2/−3) lies 1.42 eV above the valence-band top.", "The remaining notes are on the crystal's structure and ground state.", "The crystal lies 29 meV per atom above another structure of this formula, one built by analogy with a form of Ho₃ScO₆, in space group R-3."]}, "run_times": {"this_property": ["Our DFT code, r²SCAN single point (40 atoms, 3×3×3 k-mesh): 14 s on 4 vCPUs (Intel Xeon).", "Our DFT code, HSE06 single point with band energies (40 atoms, 2×2×2 k-mesh, bands at 1 k-point): 62 s on 16 vCPUs (AMD EPYC).", "Our DFT code, r²SCAN single point with band energies (40 atoms, 32 k-points, bands at 4 k-points): 19 s on 4 vCPUs (Intel Xeon).", "Our DFT code, r²SCAN DFPT Γ-point phonons, permittivity and Born charges with their ground state (40 atoms, 3×3×3 k-mesh, further k-points of its own for the field's response): 97 s on 16 vCPUs (AMD EPYC).", "pydefect, finite-size charge corrections, 67 runs: 2 to 7 s each on 4 vCPUs, summing to 3.0 min.", "Its runs, timed or not, include those on the perfect crystal, and the semilocal search for the defect's structures."]}}